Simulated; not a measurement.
{"formula": "CsLiSO4", "space_group": "Pnma", "property": "relaxed structure and ground state", "method": {"name": "PBE0", "program": "dft", "in_general": "The crystal is relaxed with density functional theory in a plane-wave PAW code, using PBE0, a hybrid functional with a quarter of exact exchange, with spin. DFT starts from a learned potential's guess (PET-MAD or PET-OMat) where that lies near the starting structure, and from the starting structure too where the guess goes far. A few collinear magnetic orders are tried wherever a moment survives, and the relaxation keeps the starting symmetry unless such an order lowers it. All this is at 0 K, for perfectly ordered crystals, without zero-point energy, spin–orbit coupling, a Hubbard U or long-range dispersion forces. Here r²SCAN relaxes each crystal first and searches its magnetic orders. PBE0 then relaxes it again on a coarser k-mesh, and its energy is corrected to the usual mesh by the change that r²SCAN shows between the two. In HSE06, where we tested it, that leaves an error of about 2 meV per atom in an insulator, and up to 20 in a metal. Where both functionals give a crystal no moments and a gap of over 0.15 eV, and r²SCAN shows that the coarser mesh displaces its structure, that is corrected in the same way."}, "structure": {"cell": {"a": 8.839, "b": 5.471, "c": 9.589}, "sites": [["Cs", "4c", 0.0075, 0.25, 0.2106], ["Li", "4c", 0.3272, 0.25, 0.913], ["S", "4c", 0.2089, 0.25, 0.5784], ["O", "4c", 0.0434, 0.25, 0.5885], ["O", "4c", 0.2759, 0.25, 0.7188], ["O", "8d", 0.2389, 0.5306, 0.0024]], "relaxed_in": "PBE0", "starting_structure": "a measured one from the Crystallography Open Database", "before_relaxation": {"space_group": "Pnma", "cell": {"a": 8.82, "b": 5.456, "c": 9.456}, "sites": [["Cs", "4c", 0.0015, 0.25, 0.2157], ["Li", "4c", 0.331, 0.25, 0.916], ["S", "4c", 0.204, 0.25, 0.5831], ["O", "4c", 0.0412, 0.25, 0.594], ["O", "4c", 0.2632, 0.25, 0.726], ["O", "8d", 0.2391, 0.5325, 0.0101]]}}, "values": {"volume_Å3_per_atom": 16.56, "density_g_per_cm3": 3.38, "formation_energy_eV_per_atom": -1.986, "band_gap_eV": 7.75, "least_direct_gap_eV": 7.75, "magnetic_order": "none"}, "measured": ["Measured at an unlisted temperature: a = 8.820 Å, b = 5.456 Å and c = 9.456 Å (Doklady Akademii Nauk SSSR 247, 1384, 1979; COD 1530212). The relaxed volume is 1.9% larger. In the measured cell, the relaxed fractional coordinates put every atom within 0.14 Å of its measured place."], "notes_on_the_results": {"notes": ["Relaxed CsLiSO₄: space group Pnma, 28 atoms in the primitive cell, 16.56 Å³ per atom, 3.38 g/cm³", "Neighbours: Cs has 13 O at 3.22 to 3.78 Å and 2 Li at 3.66 Å [2 more O at 3.95 Å]. Li has 4 O (1 at 1.91 and 3 at 1.92 Å) [LiO₄ tetrahedron, angles 103 to 114°]. S has 4 O (2 at 1.47 and 2 at 1.48 Å). O1 has 1 S at 1.47 Å, 1 Li at 1.91 Å and 3 Cs (2 at 3.38 and 1 at 3.64 Å). O2 has 1 S at 1.47 Å, 1 Li at 1.92 Å and 4 Cs (2 at 3.34 and 2 at 3.77 Å). O3 has 1 S at 1.48 Å, 1 Li at 1.92 Å and 3 Cs (1 at 3.22, 1 at 3.25 and 1 at 3.78 Å). The shortest Cs–S distance is 3.83 Å.", "DFT ends in this structure both from the starting structure and from a learned potential's guess.", "Formation energy: −1.986 eV per atom, from bcc Cs (space group Im-3m), bcc Li (space group Im-3m), orthorhombic S₈ (space group Fddd) and O₂ molecules.", "Magnetism: no moments.", "r²SCAN had relaxed the crystal to 16.14 Å³ per atom.", "Band gap (PBE0): 7.75 eV, direct, at Γ. On this structure r²SCAN's gap is 5.96 eV, and direct."]}, "run_times": {"this_calculation": ["The learned potential PET-MAD, first guess at the structure, which DFT may not use (28 atoms): 19 s on 4 vCPUs (Intel Xeon).", "r²SCAN single point, 4 runs (28 atoms): from 9 s (12 k-points) to 53 s (24 k-points, spin-polarised) on 4 vCPUs, summing to 1.8 min.", "r²SCAN single point (28 atoms, 90 k-points): 7 s on 16 vCPUs (AMD EPYC).", "r²SCAN relaxation, 2 runs (28 atoms): 52 s (16 k-points, 8 steps) and 57 s (24 k-points, 7 steps) on 4 vCPUs (AMD EPYC 9R45).", "PBE0 relaxation (28 atoms, 12 k-points, 10 steps): 5.6 min on 16 vCPUs (AMD EPYC).", "r²SCAN single point with band energies (28 atoms, 24 k-points, bands at 35 k-points): 8 s on 16 vCPUs (AMD EPYC).", "r²SCAN single point with band energies (28 atoms, 24 k-points, bands at 4 k-points): 18 s on 4 vCPUs (Intel Xeon).", "PBE0 single point (28 atoms, 18 k-points): 49 s on 16 vCPUs (AMD EPYC).", "Together these used 2.1 vCPU-hours."]}}